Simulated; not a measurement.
{"material": "monolayer ZrSe₂ on Ga(010)", "family": "contacts to monolayer semiconductors", "design": {"channel": "ZrSe2", "contact": "Ga", "face": null}, "system": "monolayer ZrSe₂ on Ga(010)", "channel": "ZrSe₂", "contact": "Ga", "contact_structure": "α-gallium", "contact_face": "(010)", "method": "One unstrained sheet on a slab of the contact, relaxed in r²SCAN+rVV10 by our DFT code, with 0.1 eV of Gaussian smearing, from a structure that the learned potential PET-MAD had chosen and relaxed. The free sheet's HSE06 band edges, with spin–orbit shifts from r²SCAN in VASP, are placed by the electrostatic potential at the sheet's innermost atoms. The values are the cells' weighted mean.", "check_against_measurements": {"summary": "Against published spectra of 18 monolayers on clean conductors (such as those of Bruix et al.), hole barriers were 0.20 eV off (root mean square, and 0.64 at worst), and the change from one channel to another 0.13 eV off, while three monolayer transistors' electron barriers (Xing et al. and Liu et al.) were 0.16 to 0.63 eV under the calculated ones. The change from one contact to another is much less sure: in those spectra it was 0.23 eV off, no better than predicting no change (0.20), and in devices, mostly of thicker flakes that were calculated as one sheet, it was 0.34 eV off against 0.42, a gain that rests on one laboratory's series, with only 5 of 14 large calculated changes measured at half their size or more. One more measured contact gave no result, as its relaxation didn't settle. A later comparison, with one spectrum each of MoSSe, WSSe, PtTe₂, phosphorene, arsenene and PbI₂ (such as that of Sakano et al.), was worse: their hole barriers were 0.38 eV off (0.73 for phosphorene), and a change of channel 0.41 eV, against 0.73 for predicting none. Beyond those, only the dichalcogenides of Mo and W, PtSe₂, InSe and GaSe were compared. The other properties, the metallic compounds and most of the other contacts weren't.", "properties": {"electron barrier": {"bar": "missed, with an error of 0.23 eV in a change of contact in spectra, against 0.20 for predicting no change, though it met the bar in devices and, over all the spectra, for a change of channel", "least_change_taken_as_resolved": "0.45 eV"}, "hole barrier": {"bar": "missed, with an error of 0.23 eV in a change of contact in spectra, against 0.20 for predicting no change, though it met the bar in devices and, over all the spectra, for a change of channel", "least_change_taken_as_resolved": "0.45 eV"}}, "failed": {"a barrier's change between two contacts, against spectra": "an error in a change of 0.23 eV, against a bar of 0.40 and 0.20 for predicting no change, though it beat that against devices"}}, "limits": "This is an ideal, clean and static contact to an undoped sheet, unlike a metal that is evaporated straight onto one. The free sheet's edges are moved rigidly, which leaves out the contact's screening of the gap and the mixing of their states. Barriers read from transistors can be far lower. Only pure Fe, Co and Ni have spin, and no charge density wave is looked for, though a contact's free top layer can relax into one. The sheet can shift one thin slab's work function by up to about 0.3 eV.", "caution": "Some of these results are doubtful; see the notes after them.", "definitions": "The electron barrier is the sheet's conduction edge less the Fermi level, and the hole barrier the Fermi level less its valence edge. The spacing is between the two facing planes of atoms. The work of separation parts the two without letting either relax.", "free_sheet": {"structure": "1T", "lattice_A": [3.792, 3.792], "ionisation_energy_eV": 6.015, "electron_affinity_eV": 4.972}, "values": {"electron_barrier_eV": 0.257, "hole_barrier_eV": 0.785, "work_function_of_slab_underside_eV": 4.778, "vacuum_level_change_on_adding_sheet_eV": 0.25, "rigid_work_of_separation_J_per_m2": 0.786, "spacing_between_outer_planes_A": 2.489}, "cells": [{"contact_thickness": "6 planes", "contact_strains": [0.0393, -0.0022], "area_A2": 62.27, "weight": 0.5, "values": {"electron_barrier_eV": 0.251, "hole_barrier_eV": 0.792, "work_function_of_slab_underside_eV": 4.752, "vacuum_level_change_on_adding_sheet_eV": 0.274, "rigid_work_of_separation_J_per_m2": 0.779, "spacing_between_outer_planes_A": 2.496}, "largest_force_eV_per_A": 0.009, "structure_from_learned_potential": {"cell_A": [[0.0, 6.568, 0.0], [-9.481, -3.284, 0.0], [0.0, 0.0, 28.533]], "symbols": ["Zr", "Se", "Se", "Zr", "Se", "Se", "Zr", "Se", "Se", "Zr", "Se", "Se", "Zr", "Se", "Se", "Ga", "Ga", "Ga", "Ga", "Ga", "Ga", "Ga", "Ga", "Ga", "Ga", "Ga", "Ga", "Ga", "Ga", "Ga", "Ga", "Ga", "Ga", "Ga", "Ga", "Ga", "Ga", "Ga", "Ga", "Ga", "Ga", "Ga", "Ga", "Ga", "Ga", "Ga", "Ga", "Ga", "Ga", "Ga", "Ga"], "positions_A": [[-16.287, 2.458, 19.958], [-16.281, 4.622, 21.533], [-14.356, 3.558, 18.32], [-12.472, 2.458, 19.95], [-12.462, 4.628, 21.523], [-10.544, 3.543, 18.306], [-14.38, 5.694, 19.99], [-14.377, 7.932, 21.494], [-12.506, 6.805, 18.357], [-8.709, 2.412, 19.977], [-8.667, 4.627, 21.518], [-6.78, 3.528, 18.359], [-10.55, 5.707, 19.964], [-10.601, 7.907, 21.516], [-8.738, 6.839, 18.297], [-3.057, 3.223, 15.828], [-0.049, -0.049, 15.881], [-6.315, -0.083, 15.826], [-0.467, 3.881, 15.888], [-6.944, 3.888, 15.84], [-3.748, 0.623, 15.834], [-4.676, -1.692, 14.6], [-1.518, 1.605, 14.549], [-7.864, 1.602, 14.571], [-2.16, 5.532, 14.583], [-8.5, -1.055, 14.544], [-5.347, 2.238, 14.595], [-1.58, 4.926, 12.209], [-7.901, -1.642, 12.209], [-4.74, 1.642, 12.209], [-8.438, 2.201, 12.209], [-5.278, -1.083, 12.209], [-2.118, 2.201, 12.209], [-3.16, 0.0, 10.825], [0.0, 3.284, 10.825], [-6.32, 3.284, 10.825], [-0.538, 0.559, 10.825], [-6.858, 0.559, 10.825], [-3.698, 3.843, 10.825], [-9.481, -3.284, 8.416], [-6.32, 0.0, 8.416], [-3.16, 3.284, 8.416], [-6.858, 3.843, 8.416], [-3.698, 0.559, 8.416], [-0.538, 3.843, 8.416], [-1.58, 1.642, 7.0], [-7.901, 1.642, 7.0], [-4.74, -1.642, 7.0], [-8.438, -1.083, 7.0], [-5.278, 2.201, 7.0], [-2.118, 5.485, 7.0]]}, "structure_after_dft": {"cell_A": [[0.0, 6.568, 0.0], [-9.481, -3.284, 0.0], [0.0, 0.0, 28.533]], "symbols": ["Zr", "Se", "Se", "Zr", "Se", "Se", "Zr", "Se", "Se", "Zr", "Se", "Se", "Zr", "Se", "Se", "Ga", "Ga", "Ga", "Ga", "Ga", "Ga", "Ga", "Ga", "Ga", "Ga", "Ga", "Ga", "Ga", "Ga", "Ga", "Ga", "Ga", "Ga", "Ga", "Ga", "Ga", "Ga", "Ga", "Ga", "Ga", "Ga", "Ga", "Ga", "Ga", "Ga", "Ga", "Ga", "Ga", "Ga", "Ga", "Ga"], "positions_A": [[-16.298, 2.456, 20.0], [-16.3, 4.617, 21.581], [-14.36, 3.567, 18.392], [-12.475, 2.44, 20.015], [-12.487, 4.616, 21.591], [-10.567, 3.542, 18.369], [-14.379, 5.709, 20.066], [-14.407, 7.939, 21.552], [-12.52, 6.804, 18.422], [-8.716, 2.414, 20.031], [-8.685, 4.628, 21.562], [-6.785, 3.526, 18.412], [-10.586, 5.699, 20.029], [-10.608, 7.905, 21.576], [-8.752, 6.835, 18.358], [-3.045, 3.216, 15.876], [-0.041, -0.063, 15.939], [-6.3, -0.07, 15.864], [-0.468, 3.875, 15.943], [-6.939, 3.873, 15.885], [-3.735, 0.627, 15.863], [-4.677, -1.706, 14.606], [-1.512, 1.577, 14.549], [-7.863, 1.59, 14.574], [-2.148, 5.519, 14.584], [-8.496, -1.06, 14.561], [-5.333, 2.252, 14.592], [-1.58, 4.926, 12.187], [-7.901, -1.642, 12.187], [-4.74, 1.642, 12.187], [-8.438, 2.201, 12.187], [-5.278, -1.083, 12.187], [-2.118, 2.201, 12.187], [-3.16, 0.0, 10.796], [0.0, 3.284, 10.796], [-6.32, 3.284, 10.796], [-0.538, 0.559, 10.796], [-6.858, 0.559, 10.796], [-3.698, 3.843, 10.796], [-9.481, -3.284, 8.368], [-6.32, 0.0, 8.368], [-3.16, 3.284, 8.368], [-6.858, 3.843, 8.368], [-3.698, 0.559, 8.368], [-0.538, 3.843, 8.368], [-1.58, 1.642, 6.9], [-7.901, 1.642, 6.9], [-4.74, -1.642, 6.9], [-8.438, -1.083, 6.9], [-5.278, 2.201, 6.9], [-2.118, 5.485, 6.9]]}}, {"contact_thickness": "8 planes", "contact_strains": [0.0393, -0.0022], "area_A2": 62.27, "weight": 0.5, "values": {"electron_barrier_eV": 0.263, "hole_barrier_eV": 0.779, "work_function_of_slab_underside_eV": 4.803, "vacuum_level_change_on_adding_sheet_eV": 0.226, "rigid_work_of_separation_J_per_m2": 0.792, "spacing_between_outer_planes_A": 2.483}, "largest_force_eV_per_A": 0.019, "structure_from_learned_potential": {"cell_A": [[0.0, 6.568, 0.0], [-9.481, -3.284, 0.0], [0.0, 0.0, 32.251]], "symbols": ["Zr", "Se", "Se", "Zr", "Se", "Se", "Zr", "Se", "Se", "Zr", "Se", "Se", "Zr", "Se", "Se", "Ga", "Ga", "Ga", "Ga", "Ga", "Ga", "Ga", "Ga", "Ga", "Ga", "Ga", "Ga", "Ga", "Ga", "Ga", "Ga", "Ga", "Ga", "Ga", "Ga", "Ga", "Ga", "Ga", "Ga", "Ga", "Ga", "Ga", "Ga", "Ga", "Ga", "Ga", "Ga", "Ga", "Ga", "Ga", "Ga", "Ga", "Ga", "Ga", "Ga", "Ga", "Ga", "Ga", "Ga", "Ga", "Ga", "Ga", "Ga"], "positions_A": [[-13.742, 2.412, 23.69], [-13.789, 4.618, 25.238], [-11.924, 3.547, 22.024], [-9.989, 2.451, 23.676], [-9.984, 4.615, 25.251], [-8.064, 3.551, 22.033], [-11.897, 5.692, 23.703], [-11.853, 7.908, 25.24], [-9.964, 6.803, 22.082], [-6.179, 2.451, 23.667], [-6.174, 4.617, 25.244], [-4.249, 3.534, 22.024], [-8.085, 5.687, 23.708], [-8.081, 7.926, 25.214], [-6.21, 6.797, 22.079], [-3.214, 3.233, 19.608], [0.016, -0.093, 19.532], [-6.218, -0.056, 19.56], [-0.63, 3.873, 19.569], [-6.909, 3.907, 19.547], [-3.63, 0.588, 19.618], [-4.692, -1.686, 18.275], [-1.548, 1.597, 18.296], [-7.842, 1.581, 18.318], [-2.179, 5.505, 18.272], [-8.504, -1.046, 18.313], [-5.32, 2.233, 18.304], [-1.58, 4.926, 15.935], [-7.901, -1.642, 15.935], [-4.74, 1.642, 15.935], [-8.438, 2.201, 15.935], [-5.278, -1.083, 15.935], [-2.118, 2.201, 15.935], [-3.16, 0.0, 14.568], [0.0, 3.284, 14.568], [-6.32, 3.284, 14.568], [-0.538, 0.559, 14.568], [-6.858, 0.559, 14.568], [-3.698, 3.843, 14.568], [-9.481, -3.284, 12.199], [-6.32, 0.0, 12.199], [-3.16, 3.284, 12.199], [-6.858, 3.843, 12.199], [-3.698, 0.559, 12.199], [-0.538, 3.843, 12.199], [-1.58, 1.642, 10.819], [-7.901, 1.642, 10.819], [-4.74, -1.642, 10.819], [-8.438, -1.083, 10.819], [-5.278, 2.201, 10.819], [-2.118, 5.485, 10.819], [-7.901, -1.642, 8.416], [-4.74, 1.642, 8.416], [-1.58, 4.926, 8.416], [-5.278, -1.083, 8.416], [-2.118, 2.201, 8.416], [-8.438, 2.201, 8.416], [-9.481, 0.0, 7.0], [-6.32, 3.284, 7.0], [-3.16, 0.0, 7.0], [-6.858, 0.559, 7.0], [-3.698, 3.843, 7.0], [-0.538, 0.559, 7.0]]}, "structure_after_dft": {"cell_A": [[0.0, 6.568, 0.0], [-9.481, -3.284, 0.0], [0.0, 0.0, 32.251]], "symbols": ["Zr", "Se", "Se", "Zr", "Se", "Se", "Zr", "Se", "Se", "Zr", "Se", "Se", "Zr", "Se", "Se", "Ga", "Ga", "Ga", "Ga", "Ga", "Ga", "Ga", "Ga", "Ga", "Ga", "Ga", "Ga", "Ga", "Ga", "Ga", "Ga", "Ga", "Ga", "Ga", "Ga", "Ga", "Ga", "Ga", "Ga", "Ga", "Ga", "Ga", "Ga", "Ga", "Ga", "Ga", "Ga", "Ga", "Ga", "Ga", "Ga", "Ga", "Ga", "Ga", "Ga", "Ga", "Ga", "Ga", "Ga", "Ga", "Ga", "Ga", "Ga"], "positions_A": [[-13.792, 2.394, 23.734], [-13.81, 4.606, 25.279], [-11.955, 3.538, 22.065], [-10.015, 2.446, 23.711], [-10.019, 4.608, 25.285], [-8.086, 3.555, 22.096], [-11.921, 5.68, 23.74], [-11.884, 7.898, 25.265], [-9.985, 6.798, 22.116], [-6.198, 2.427, 23.717], [-6.207, 4.601, 25.298], [-4.286, 3.531, 22.07], [-8.095, 5.692, 23.768], [-8.125, 7.924, 25.255], [-6.239, 6.793, 22.121], [-3.213, 3.208, 19.65], [0.025, -0.082, 19.586], [-6.227, -0.088, 19.589], [-0.627, 3.868, 19.594], [-6.895, 3.898, 19.594], [-3.649, 0.587, 19.655], [-4.675, -1.711, 18.278], [-1.546, 1.577, 18.301], [-7.844, 1.564, 18.326], [-2.181, 5.513, 18.288], [-8.501, -1.05, 18.318], [-5.323, 2.236, 18.311], [-1.58, 4.926, 15.936], [-7.901, -1.642, 15.936], [-4.74, 1.642, 15.936], [-8.438, 2.201, 15.936], [-5.278, -1.083, 15.936], [-2.118, 2.201, 15.936], [-3.16, 0.0, 14.566], [0.0, 3.284, 14.566], [-6.32, 3.284, 14.566], [-0.538, 0.559, 14.566], [-6.858, 0.559, 14.566], [-3.698, 3.843, 14.566], [-9.481, -3.284, 12.174], [-6.32, 0.0, 12.174], [-3.16, 3.284, 12.174], [-6.858, 3.843, 12.174], [-3.698, 0.559, 12.174], [-0.538, 3.843, 12.174], [-1.58, 1.642, 10.783], [-7.901, 1.642, 10.783], [-4.74, -1.642, 10.783], [-8.438, -1.083, 10.783], [-5.278, 2.201, 10.783], [-2.118, 5.485, 10.783], [-7.901, -1.642, 8.368], [-4.74, 1.642, 8.368], [-1.58, 4.926, 8.368], [-5.278, -1.083, 8.368], [-2.118, 2.201, 8.368], [-8.438, 2.201, 8.368], [-9.481, 0.0, 6.887], [-6.32, 3.284, 6.887], [-3.16, 0.0, 6.887], [-6.858, 0.559, 6.887], [-3.698, 3.843, 6.887], [-0.538, 0.559, 6.887]]}}], "notes_on_the_results": {"known_limit": "For monolayer ZrSe₂ on Ga(010), the barriers depend on where in the sheet its HSE06 edges are lined up. If r²SCAN+rVV10's potential is read at the face that is away from the contact, in place of the innermost atoms, the electron barrier is about 0.22 eV lower, and the hole barrier as much higher, which is 22% of the sheet's gap. Which reading is the better is untested here, so that is an uncertainty, and not a correction. Both come from the same runs of our DFT code, and differ because the contact doesn't shift the potential evenly through the sheet.", "notes": ["in the slab's own method the sheet's conduction edge lies at +0.08 eV from the Fermi level, so with 0.1 eV of smearing electrons enter that band and hold the Fermi level there; the electron barrier uses HSE06's edge with its spin–orbit shift, which lies at +0.18 eV from that one", "some of the sheet's atoms lie about a bond's length from the contact's, so mixed states may lie in its gap"]}, "run_times": ["starting structure from the learned potential PET-MAD, 2 runs (51 to 63 atoms): 62 to 72 s each on 16 vCPUs (AMD EPYC).", "r²SCAN+rVV10 relaxation in our DFT code, 2 runs (51 to 63 atoms): 260 to 268 s each on 16 vCPUs (AMD EPYC).", "r²SCAN+rVV10 single point in our DFT code, 2 runs (51 to 63 atoms): 113 to 218 s each on 16 vCPUs (AMD EPYC).", "r²SCAN+rVV10 single points on the whole and its two parts in our DFT code, 2 runs (51 to 63 atoms): 164 to 175 s each on 16 vCPUs (AMD EPYC)."]}